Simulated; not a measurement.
{"formula": "Ba3Ti3O6(BO3)2", "space_group": "P-62m", "property": "effective masses", "method": {"name": "r²SCAN without spin–orbit coupling or phonons, as the bare bands' conductivity masses, averaged over each edge's carriers at 300 K", "program": "The DFT code and BoltzTraP2 26.3.1"}, "notes": ["A carrier's mass is the harmonic mean over directions.", "The distance to the next band is the least at one k-point, among the states within 0.1 eV of the edge.", "The remaining notes are on the crystal's structure and ground state.", "The gap in r²SCAN is typically 20 to 30% too narrow, by our tests."], "caution": "Some of these results are doubtful; see the notes after them.", "structure": {"cell": {"a": 8.8, "c": 3.814}, "sites": [["Ba", "3f", 0.4041, 0, 0], ["Ti", "3g", 0.7657, 0, 0.5], ["B", "2d", "1/3", "2/3", 0.5], ["O", "3f", 0.7363, 0, 0], ["O", "3g", 0.1854, 0, 0.5], ["O", "6k", 0.1859, 0.6813, 0.5]], "relaxed_in": "r²SCAN", "starting_structure": "a measured one from the Crystallography Open Database"}, "values": {"electron_mass_mₑ": 1.2, "electron_masses_by_direction_mₑ": {"in the ab plane": 2.8, "along c": 0.58}, "electron_density_of_states_mass_mₑ": 1.5, "effective_density_of_conduction_states_at_300_K_per_cm3": 4.4e+19, "conduction_bottom_at": "Γ", "distance_to_the_next_conduction_band_eV": 0.4, "hole_mass_mₑ": 5.4, "hole_masses_by_direction_mₑ": {"in the ab plane": 12, "along c": 2.6}, "hole_density_of_states_mass_mₑ": 9.4, "effective_density_of_valence_states_at_300_K_per_cm3": 7.2e+20, "valence_top_at": "A", "distance_to_the_next_valence_band_eV": 0.0}, "ground_state": {"method": "r²SCAN", "program": "dft", "energy_above_hull_meV_per_atom": 14, "magnetic_order": "none"}, "notes_on_the_results": {"notes": ["Two bands meet at the valence top."], "on_the_method": {"known_error": "We have no test on bands as narrow as its holes', whose masses depend strongly on the functional, and whose real carriers often hop as small polarons, while in our tests the electrons' masses of 12 semiconductors were 8% off HSE06's."}}, "run_times": {"this_property": ["r²SCAN single point with band energies (20 atoms, 54 k-points, bands at 30 k-points): 20 s on 4 vCPUs (AMD EPYC).", "r²SCAN single point with band energies (20 atoms, 54 k-points, bands at 149 k-points): 23 s on 16 vCPUs (AMD EPYC).", "r²SCAN single point with band energies, 3 runs (20 atoms, 54 k-points): from 4 s (bands at 172 k-points) to 6 s (bands at 320 k-points) on one H100 GPU, summing to 16 s.", "BoltzTraP2, band interpolation and Boltzmann transport (20 atoms, 6 bands, 311 irreducible k-points): 10 s on 4 vCPUs (Intel Xeon).", "Together these used 8.1 vCPU-minutes and 16 s of an H100."]}}